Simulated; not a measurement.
{"formula": "Ag2Co3(P2O7)2", "space_group": "P-1", "property": "Bader charges", "method": {"name": "r²SCAN+U (U = 2.3 eV on Co), with Bader's analysis of the density", "program": "our DFT code", "known_error": "In our tests on over 100 crystals, our DFT code's and VASP's mean charges of an element differed by 0.01 e in the median, and by about 0.3 e at most, in perchlorates, where our DFT code's match a calculation with all the electrons."}, "notes": ["Sites are numbered by element in the order of the structure's list, and are given only where an element's atoms differ by 0.05 e or more.", "A Bader charge is not an oxidation state: in a salt it's usually smaller, and in an alloy it also counts how the atoms share the space.", "Our own script averages the atoms' charges, and gives any maximum of the density on a bond between two like atoms of a non-metal or metalloid to those atoms.", "The remaining notes are on the crystal's structure and ground state.", "In our tests on oxides, the gap in r²SCAN with a U missed measured ones by 0.5 eV on average, and was about as often too wide as too narrow.", "r²SCAN+U can choose the wrong magnetic order, or give one to a crystal that really has none."], "caution": "The crystal's structure or ground state is in some doubt; see the notes after the results.", "structure": {"cell": {"a": 5.326, "b": 6.421, "c": 16.422, "alpha": 81.02, "beta": 81.14, "gamma": 72.78}, "sites": [["Ag", "2i", 0.1067, 0.2689, 0.4767], ["Ag", "2i", 0.4052, 0.7309, 0.6315], ["Co", "2i", 0.0263, 0.6393, 0.3011], ["Co", "2i", 0.2015, 0.2824, 0.0872], ["Co", "2i", 0.2336, 0.9581, 0.841], ["P", "2i", 0.1791, 0.1031, 0.2793], ["P", "2i", 0.2932, 0.7818, 0.0418], ["P", "2i", 0.3622, 0.4261, 0.8248], ["P", "2i", 0.4217, 0.761, 0.4138], ["O", "2i", 0.0175, 0.0239, 0.727], ["O", "2i", 0.0397, 0.3073, 0.3226], ["O", "2i", 0.1192, 0.9855, 0.0809], ["O", "2i", 0.1588, 0.6029, 0.0499], ["O", "2i", 0.1742, 0.6494, 0.8438], ["O", "2i", 0.2134, 0.2849, 0.7959], ["O", "2i", 0.2816, 0.3463, 0.593], ["O", "2i", 0.2605, 0.613, 0.3977], ["O", "2i", 0.3066, 0.8678, 0.4927], ["O", "2i", 0.351, 0.1411, 0.1988], ["O", "2i", 0.3957, 0.5519, 0.2317], ["O", "2i", 0.3957, 0.9577, 0.3383], ["O", "2i", 0.4098, 0.8417, 0.9531], ["O", "2i", 0.4427, 0.3009, 0.9131]], "relaxed_in": "r²SCAN+U (U = 2.3 eV on Co)", "starting_structure": "a measured one from the Crystallography Open Database"}, "values": {"mean_charges_e": {"Ag": 0.73, "Co": 1.51, "P": 3.88, "O": -1.53}, "charges_of_unlike_sites_e": {"O1": -1.53, "O2": -1.51, "O3": -1.53, "O4": -1.54, "O5": -1.53, "O6": -1.52, "O7": -1.52, "O8": -1.51, "O9": -1.5, "O10": -1.52, "O11": -1.54, "O12": -1.61, "O13": -1.51, "O14": -1.62}, "mean_basin_volumes_Å3": {"Ag": 17.7, "Co": 9.8, "P": 2.8, "O": 13.4}}, "ground_state": {"method": "r²SCAN+U", "program": "our DFT code", "energy_above_hull_meV_per_atom": 0, "magnetic_order": "antiferromagnetic", "kind_of_order_is_decided_in_this_method": false}, "notes_on_the_results": {"notes": ["The remaining notes are on the crystal's structure and ground state.", "The magnetic order is undecided, since the lowest states are too close to rank with confidence."]}, "run_times": {"this_property": ["Our DFT code, r²SCAN+U single point with Bader charges (46 atoms, 80 k-points, spin-polarised): 9.2 min on 16 vCPUs (AMD EPYC)."]}}